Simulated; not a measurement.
{"material": "amorphous SiO₂/largely crystalline HfO₂ with an oxide layer of 75% Gd and 25% Zr", "family": "dipole layers between amorphous silica and largely crystalline hafnia", "design": {"dopant": "Zr", "codopant": "Gd", "share": 75}, "added_cations_1e14_per_cm2": {"Gd": 5.44, "Zr": 1.81}, "method": "Learned potentials made this structure. NEP89 quenched the two films, and PET-MAD relaxed them, and then, with every mass set to 25 u, melted the middle of the stack at 5000 K, held it at 3200 K for 4.5 ps, cooled it to 1400 K in 9 ps and then to 100 K, and relaxed it. r²SCAN in VASP at 420 eV (PAW, Γ point, dipole correction) then relaxed it for up to 12 steps, towards 0.12 eV/Å. Atoms tagged 0 stayed where the potentials put them, and those tagged 2 moved as one body. A threshold shift is the vacuum step of a blank, which is the same stack with a layer of HfO₂, less this stack's. The learned potential is poor for open 4f shells, so it melted Y in place of Gd, and only the DFT relaxation tells the two apart. There Gd is trivalent, with its 4f electrons held in the core, so their levels are left out of the gap. Our DFT code has no PAW file of Eu, Gd or Yb with 4f in the core, so VASP calculated these cells. The undoped ones are our DFT code's.", "check_against_measurements": "This method missed its check: for six elements, differences between mean shifts were 0.32 V off, where 0.25 was allowed and predicting no change gives 0.44. That supports a large change's direction, and not its size. The other quantities are unchecked. Measured with Gd alone, in other stacks: about −0.35 V from a cap of unknown dose, though +0.11 V without the gate's silicon overlayer (Caraveo-Frescas et al., Applied Physics Letters, 2012). No measured shift was compared for Zr.", "limits": "There is no silicon channel, gate metal or fixed charge, and the layer was put at the interface by hand. The potentials have no explicit long-range electrostatics. PET-MAD's energies favour large dipoles more than r²SCAN's do, so it probably exaggerates differences between layers. The slab's free faces can set its gap. The melt's height is fixed by an assumed volume for each oxide, which the added thickness mostly repeats.", "note": "This is one small glass. Its step scatters from glass to glass by 0.6 to 1.2 V, depending on the layer, so only the mean of many is a prediction. A state's shares are of its weight inside VASP's PAW spheres, and another division would give other shares.", "zero_of_the_shifts": "The blank only adds HfO₂ to HfO₂, which should shift nothing, yet its vacuum step lies 0.26 ± 0.05 V from that of the stack with no layer, for an unknown cause. So the zero of these shifts is unsure by about that much, and those from the blank were mostly more negative than the measured ones. This layer's mean shift is negative from the blank and positive from the stack with no layer, so the calculation doesn't show which way it moves a threshold.", "threshold_shift_of_all_cells_V": {"mean": -0.244, "standard_error": 0.07, "cells": 128, "mean_from_the_stack_with_no_layer": 0.021}, "r2SCAN": {"vacuum_step_hafnia_less_silica_eV": -1.468, "slab_gap_eV": 4.353, "highest_filled_state_shares": {"O": 0.94, "Si": 0.0, "Hf": 0.06, "Gd": 0.0, "Zr": 0.0}, "lowest_empty_state_shares": {"O": 0.14, "Si": 0.0, "Hf": 0.8, "Gd": 0.01, "Zr": 0.05}, "threshold_shift_V": -0.052, "largest_force_left_eV_per_angstrom": 0.153, "dopants": {"Gd": {"effective_coordination_number": 4.98, "oxygen_bond_angstrom": 2.274, "share_of_its_oxygens_on_Si": 0.48, "share_of_its_oxygens_on_Hf": 0.63}, "Zr": {"effective_coordination_number": 5.24, "oxygen_bond_angstrom": 2.065, "share_of_its_oxygens_on_Si": 0.18, "share_of_its_oxygens_on_Hf": 0.91}}, "Si_O_Si_bridges": 40, "oxygens_on_one_Si": 16, "O_O_bonds": 0}, "structure_from_the_learned_potentials": {"cell_angstrom": [10.5, 10.5, 30.0], "elements": "O Si O Si O O O Si O O Si Si O O Si Si O Si O Si O O O O O O Si O O Si Si O Si O O O O O O O O O Si O Si Si Si Si O O O O O O O O Si Si O O O O Si Si O O Si O O O O Si O O Hf O Hf O O O O O O O Hf Hf O Hf O O O O O O O O O O O Hf O Hf O O O Hf Hf O Hf O Hf O O O O Hf O O O O O Hf Hf Hf O Hf O Hf O O O O O Hf Hf O Hf Hf Hf O Hf O Hf O Gd Gd O Zr O O O O O O O O Zr Gd O O Gd Gd O O Gd", "tags": "100110101110011100010110001110011100100000011001011110001000101100111110121121111111111222122111222222212111222122212121222111112221211222211122111111111111111111111", "positions_angstrom": [[6.436, 4.872, 15.073], [8.084, 5.656, 6.924], [2.458, 1.23, 8.12], [0.383, 1.102, 12.364], [4.42, 6.548, 10.263], [4.621, 7.228, 5.829], [2.349, 2.878, 10.241], [8.967, 0.831, 7.508], [6.166, 6.634, 12.625], [7.163, 2.767, 12.044], [2.707, 2.812, 11.838], [7.81, 8.662, 7.125], [7.625, 8.585, 8.758], [8.528, 6.567, 11.071], [5.038, 6.056, 11.679], [6.888, 9.561, 9.855], [8.011, 5.58, 8.552], [2.859, 3.557, 6.091], [8.404, 7.239, 6.597], [8.242, 8.045, 11.595], [5.014, 1.647, 7.566], [6.022, 0.32, 13.631], [9.381, 9.034, 10.896], [6.356, 9.006, 6.493], [0.539, 3.223, 8.288], [4.599, 8.04, 8.292], [5.666, 2.968, 11.324], [9.093, 4.207, 10.509], [8.96, 4.35, 13.221], [5.016, 5.669, 6.243], [3.93, 6.607, 8.718], [6.754, 8.543, 11.098], [1.26, 7.403, 9.582], [1.812, 1.748, 12.707], [9.648, 1.973, 6.559], [4.716, 5.544, 7.82], [10.235, 0.093, 13.443], [10.43, 6.488, 9.276], [6.643, 5.344, 6.159], [5.637, 10.237, 9.082], [2.336, 6.854, 8.476], [2.965, 3.714, 7.702], [6.07, 1.26, 8.713], [9.584, 2.095, 12.105], [4.927, 4.662, 15.568], [10.417, 3.417, 6.769], [4.815, 8.59, 6.763], [2.691, 7.685, 12.489], [9.85, 0.458, 8.802], [7.564, 0.351, 10.555], [9.229, 4.531, 17.239], [4.289, 2.387, 12.005], [1.865, 7.417, 11.106], [3.967, 4.629, 5.496], [7.546, 1.38, 8.066], [0.984, 8.976, 9.368], [9.495, 0.963, 17.022], [3.644, 0.997, 6.978], [3.87, 9.921, 6.548], [9.304, 4.615, 6.539], [5.414, 4.539, 11.336], [1.226, 3.705, 5.787], [9.057, 5.705, 9.807], [8.709, 3.484, 11.921], [8.76, 9.914, 6.72], [3.258, 1.998, 5.731], [10.372, 9.962, 9.955], [1.042, 5.661, 18.427], [5.807, 2.384, 9.847], [3.676, 6.33, 12.624], [0.682, 0.397, 10.965], [2.073, 2.758, 8.654], [8.602, 10.144, 17.423], [3.198, 9.038, 22.683], [6.624, 1.179, 20.344], [8.493, 7.442, 20.787], [1.446, 7.924, 22.968], [1.572, 5.156, 20.905], [3.276, 4.531, 19.191], [5.819, 10.322, 19.283], [3.318, 7.365, 18.581], [6.719, 2.448, 18.693], [5.106, 2.522, 20.745], [0.119, 9.838, 19.447], [4.534, 9.962, 14.493], [3.268, 6.29, 20.449], [8.778, 1.991, 16.012], [10.197, 0.011, 24.071], [8.445, 4.108, 24.497], [4.944, 4.108, 24.504], [4.063, 6.093, 15.421], [8.448, 1.303, 24.446], [1.448, 9.362, 24.495], [4.88, 7.746, 20.856], [5.058, 5.298, 20.632], [7.054, 4.992, 19.259], [10.196, 9.038, 22.682], [8.445, 9.36, 24.497], [4.946, 6.551, 24.447], [3.198, 5.258, 24.073], [10.193, 1.261, 22.486], [3.198, 0.008, 24.074], [1.443, 6.552, 24.44], [8.447, 2.382, 20.754], [1.442, 1.304, 24.443], [10.048, 1.001, 20.418], [1.383, 3.708, 19.37], [8.296, 10.336, 20.464], [6.696, 0.009, 24.073], [3.199, 3.788, 22.682], [8.445, 2.673, 22.971], [1.487, 7.691, 20.585], [6.692, 3.789, 22.683], [3.198, 1.262, 22.491], [4.947, 9.359, 24.5], [5.267, 3.859, 19.231], [6.691, 6.512, 22.491], [9.858, 7.45, 18.602], [6.694, 9.04, 22.681], [1.168, 2.261, 20.698], [10.196, 6.511, 22.487], [8.445, 7.924, 22.971], [6.695, 5.257, 24.075], [10.395, 6.295, 20.377], [9.765, 1.832, 18.469], [10.274, 6.267, 16.804], [6.794, 7.869, 18.682], [8.47, 8.951, 19.024], [1.449, 4.11, 24.497], [3.198, 6.512, 22.489], [4.95, 1.302, 24.449], [4.885, 4.359, 17.177], [8.448, 6.55, 24.441], [2.525, 5.278, 14.1], [6.548, 6.704, 20.361], [10.197, 3.786, 22.682], [4.946, 7.921, 22.972], [1.448, 2.673, 22.969], [10.197, 5.258, 24.07], [1.244, 5.301, 15.677], [1.437, 8.539, 18.632], [4.463, 0.43, 16.408], [4.945, 2.671, 22.974], [6.695, 1.263, 22.489], [4.931, 9.158, 17.825], [2.901, 5.621, 17.266], [1.07, 7.943, 16.699], [8.449, 3.552, 18.819], [2.494, 10.394, 14.963], [2.197, 4.187, 12.507], [5.492, 8.565, 15.546], [2.088, 2.68, 17.722], [0.44, 0.388, 16.49], [1.682, 7.315, 13.735], [3.556, 8.974, 12.863], [8.838, 6.519, 15.483], [2.535, 0.934, 16.8], [7.88, 0.331, 12.67], [9.879, 4.427, 19.904], [8.27, 8.45, 13.165], [8.436, 4.029, 15.239], [0.777, 9.214, 14.828], [3.844, 3.78, 14.743], [2.718, 9.998, 18.193], [6.92, 7.184, 14.518]]}, "structure_after_r2SCAN": {"cell_angstrom": [10.5, 10.5, 30.0], "elements": "O Si O Si O O O Si O O Si Si O O Si Si O Si O Si O O O O O O Si O O Si Si O Si O O O O O O O O O Si O Si Si Si Si O O O O O O O O Si Si O O O O Si Si O O Si O O O O Si O O Hf O Hf O O O O O O O Hf Hf O Hf O O O O O O O O O O O Hf O Hf O O O Hf Hf O Hf O Hf O O O O Hf O O O O O Hf Hf Hf O Hf O Hf O O O O O Hf Hf O Hf Hf Hf O Hf O Hf O Gd Gd O Zr O O O O O O O O Zr Gd O O Gd Gd O O Gd", "tags": "100110101110011100010110001110011100100000011001011110001000101100111110121121111111111222122111222222212111222122212121222111112221211222211122111111111111111111111", "positions_angstrom": [[6.21, 4.756, 14.936], [8.084, 5.656, 6.924], [2.458, 1.23, 8.12], [0.331, 1.108, 12.348], [4.4, 6.544, 10.258], [4.621, 7.228, 5.829], [2.349, 2.849, 10.232], [8.967, 0.831, 7.508], [6.179, 6.602, 12.524], [7.122, 2.767, 12.055], [2.676, 2.792, 11.829], [7.81, 8.662, 7.125], [7.625, 8.585, 8.758], [8.533, 6.578, 11.058], [4.993, 6.022, 11.661], [6.904, 9.577, 9.853], [8.011, 5.58, 8.552], [2.859, 3.557, 6.091], [8.404, 7.239, 6.597], [8.279, 8.041, 11.625], [5.014, 1.647, 7.566], [5.903, 0.285, 13.635], [9.394, 9.044, 10.91], [6.356, 9.006, 6.493], [0.539, 3.223, 8.288], [4.599, 8.04, 8.292], [5.615, 2.934, 11.332], [9.066, 4.206, 10.474], [8.956, 4.316, 13.18], [5.016, 5.669, 6.243], [3.93, 6.607, 8.718], [6.808, 8.628, 11.164], [1.254, 7.402, 9.565], [1.743, 1.782, 12.722], [9.648, 1.973, 6.559], [4.716, 5.544, 7.82], [10.132, 0.116, 13.403], [10.43, 6.488, 9.276], [6.643, 5.344, 6.159], [5.637, 10.237, 9.082], [2.336, 6.854, 8.476], [2.965, 3.714, 7.702], [6.07, 1.26, 8.713], [9.548, 2.084, 12.012], [4.737, 4.539, 15.511], [10.417, 3.417, 6.769], [4.815, 8.59, 6.763], [2.672, 7.656, 12.455], [9.85, 0.458, 8.802], [7.57, 0.395, 10.514], [8.963, 4.268, 17.116], [4.246, 2.331, 12.013], [1.851, 7.38, 11.083], [3.967, 4.629, 5.496], [7.546, 1.38, 8.066], [0.984, 8.976, 9.368], [9.205, 0.704, 16.892], [3.644, 0.997, 6.978], [3.87, 9.921, 6.548], [9.304, 4.615, 6.539], [5.309, 4.493, 11.35], [1.226, 3.705, 5.787], [9.056, 5.711, 9.799], [8.684, 3.467, 11.871], [8.76, 9.914, 6.72], [3.258, 1.998, 5.731], [10.38, 9.969, 9.957], [0.743, 5.354, 18.311], [5.782, 2.372, 9.853], [3.664, 6.312, 12.637], [0.702, 0.389, 10.971], [2.073, 2.758, 8.654], [8.352, 9.85, 17.281], [2.916, 8.752, 22.543], [6.341, 0.92, 20.218], [8.221, 7.197, 20.668], [1.163, 7.638, 22.828], [1.293, 4.892, 20.785], [3.022, 4.211, 19.149], [5.448, 10.106, 19.206], [2.986, 7.046, 18.458], [6.454, 2.203, 18.6], [4.846, 2.273, 20.645], [-0.172, 9.554, 19.337], [4.372, 9.952, 14.465], [2.995, 6.02, 20.322], [8.48, 1.701, 15.85], [9.914, -0.275, 23.931], [8.163, 3.823, 24.357], [4.662, 3.822, 24.364], [3.874, 5.978, 15.424], [8.165, 1.017, 24.306], [1.166, 9.077, 24.355], [4.593, 7.482, 20.719], [4.793, 5.066, 20.507], [6.814, 4.745, 19.202], [9.913, 8.752, 22.542], [8.162, 9.074, 24.357], [4.663, 6.265, 24.307], [2.915, 4.972, 23.933], [9.911, 0.975, 22.346], [2.916, -0.278, 23.934], [1.16, 6.266, 24.3], [8.18, 2.112, 20.641], [1.16, 1.018, 24.304], [9.753, 0.723, 20.29], [1.102, 3.45, 19.309], [7.999, 10.084, 20.286], [6.414, -0.277, 23.933], [2.916, 3.503, 22.542], [8.162, 2.387, 22.831], [1.198, 7.406, 20.472], [6.41, 3.504, 22.544], [2.915, 0.976, 22.351], [4.664, 9.073, 24.36], [5.023, 3.614, 19.153], [6.408, 6.226, 22.351], [9.592, 7.158, 18.508], [6.411, 8.754, 22.541], [0.878, 1.958, 20.564], [9.913, 6.225, 22.347], [8.162, 7.638, 22.831], [6.412, 4.972, 23.935], [10.117, 6.027, 20.265], [9.446, 1.552, 18.347], [10.025, 6.025, 16.709], [6.536, 7.642, 18.576], [8.235, 8.671, 18.896], [1.166, 3.824, 24.357], [2.915, 6.226, 22.35], [4.667, 1.016, 24.309], [4.748, 4.161, 17.112], [8.165, 6.264, 24.301], [2.373, 5.258, 14.03], [6.276, 6.466, 20.238], [9.915, 3.501, 22.542], [4.664, 7.636, 22.832], [1.165, 2.387, 22.83], [9.914, 4.972, 23.93], [0.99, 5.16, 15.508], [1.174, 8.268, 18.512], [4.199, 0.336, 16.369], [4.663, 2.385, 22.834], [6.412, 0.978, 22.349], [4.606, 8.892, 17.735], [2.605, 5.165, 17.155], [0.725, 7.743, 16.611], [8.183, 3.302, 18.711], [2.272, 10.224, 14.883], [2.181, 4.206, 12.412], [5.269, 8.508, 15.465], [1.797, 2.558, 17.572], [0.173, 0.195, 16.381], [1.624, 7.263, 13.665], [3.519, 8.953, 12.807], [8.594, 6.308, 15.43], [2.25, 0.748, 16.702], [7.792, 0.302, 12.671], [9.612, 4.161, 19.804], [8.328, 8.379, 13.215], [8.176, 3.791, 15.096], [0.502, 9.036, 14.715], [3.583, 3.688, 14.745], [2.404, 9.737, 18.039], [6.758, 7.131, 14.493]]}, "run_times": ["melt and quench of 2 cells with the learned potential PET-MAD, 64 runs (165 atoms): 2,067 to 12,737 s each on 4 vCPUs (AMD EPYC, Intel Xeon).", "r²SCAN relaxation in VASP, 128 runs (165 atoms): 1,001 to 4,158 s each on 16 vCPUs (AMD EPYC, Intel Xeon).", "HSE06 single point in VASP, 4 runs (165 atoms): 1,374 to 1,859 s each on 16 vCPUs (AMD EPYC, Intel Xeon)."]}